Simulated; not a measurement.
{"formula": "VNi2Al3", "space_group": "P4/mmm", "property": "orbital make-up of the electronic states", "method": {"name": "r²SCAN, with Löwdin's projections of the states", "program": "our DFT code", "known_error": "In our tests on 61 crystals, our DFT code and VASP agreed within 0.05 eV on a centre and 1 point on a share nine times in ten, but another choice of orbitals often changes a share by 10 to 60% of itself, and typically moves a centre by 0.1 eV, or by 0.3 for an early metal's d and 0.7 for a metal's p."}, "notes": ["Our DFT code projects the states on free atoms' orbitals, made orthogonal by Löwdin's method, and our own script averages over energy, so counts and shares are approximate.", "A shell's centre is the mean energy of the middle 80% of its filled states, over all its element's atoms, and its marks are the means around their 10% and 90% points. Its count includes its share of the bonds, so a formally empty shell has one too.", "Energies are from the Fermi level, and states are counted down to −12 eV, or −17 for V 3d and Al 3p. A shell may have gaps between its marks, so its centre is a mean and needn't be a level. Weight in a distant band can pull a mark far out, and the centre too.", "Densities of states are of both spins, and are converged to about 5%, except beside narrow peaks and in dips. Those at the Fermi level are averaged over about 0.1 eV, so beside a steep edge they take in its tail.", "The rest of the states lies in shells that aren't named, such as most elements' outer s, or in no orbital, as between the atoms. Most metals' empty p shells aren't projected on, so their neighbours' counts and shares take in part of that weight."], "caution": "The crystal's structure or ground state is in some doubt; see the notes after the results.", "structure": {"cell": {"a": 2.797, "c": 9.739}, "sites": [["V", "1a", 0, 0, 0], ["Ni", "2g", 0, 0, 0.3482], ["Al", "1d", 0.5, 0.5, 0.5], ["Al", "2h", 0.5, 0.5, 0.1973]], "relaxed_in": "r²SCAN", "starting_structure": "a calculated one from the Alexandria database"}, "values": {"filled_shells": {"V 3d": {"electrons_per_atom": 4.0, "centre_eV": -1.75, "lower_mark_eV": -3.8, "upper_mark_eV": -0.5}, "Ni 3d": {"electrons_per_atom": 9.0, "centre_eV": -2.48, "lower_mark_eV": -4.2, "upper_mark_eV": -1.2}, "Al 3p": {"electrons_per_atom": 2.4, "centre_eV": -4.26, "lower_mark_eV": -8.2, "upper_mark_eV": -1.2}}, "states_at_the_fermi_level_per_eV_per_atom": 0.33, "mean_states_per_eV_per_atom_in_ranges_from_the_fermi_level": {"−1.5 to 0 eV": 0.58, "−0.3 to 0 eV": 0.42, "0 to 0.3 eV": 0.37, "0 to 1.5 eV": 0.52}, "shares_at_the_fermi_level_percent": {"Ni 3d": 36, "V 3d": 29, "Al 3p": 25, "the rest": 9}, "states_at_the_fermi_level_per_eV_per_atom_of_its_element": {"V 3d": 0.58, "Ni 3d": 0.36, "Al 3p": 0.17}}, "ground_state": {"method": "r²SCAN", "program": "our DFT code", "energy_above_hull_meV_per_atom": 22, "magnetic_order": "antiferromagnetic"}, "notes_on_the_results": {"notes": ["Within 1.5 eV of the Fermi level the density of states, per eV and atom and averaged over about 0.1 eV, is highest (0.90) at the lower end of that range. Within 1.5 eV of the Fermi level it is lowest (0.33) at the Fermi level.", "The remaining notes are on the crystal's structure and ground state.", "Only some starts reach its moments, and DFT often gives such a metal moments that the real one lacks, so this one's may not be real."]}, "run_times": {"this_property": ["Our DFT code, r²SCAN single point with density of states (12 atoms, 324 k-points, 2,023-point k-mesh for the density of states, spin-polarised): 18 s on 16 vCPUs (AMD EPYC)."]}}